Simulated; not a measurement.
{"material": "amorphous SiO₂/largely crystalline HfO₂ with an oxide layer of 75% Nb and 25% B", "family": "dipole layers between amorphous silica and largely crystalline hafnia", "design": {"dopant": "Nb", "codopant": "B", "share": 25}, "added_cations_1e14_per_cm2": {"B": 1.81, "Nb": 5.44}, "method": "Learned potentials made this structure. NEP89 quenched the two films, and PET-MAD relaxed them, and then, with every mass set to 25 u, melted the middle of the stack at 5000 K, held it at 3200 K for 4.5 ps, cooled it to 1400 K in 9 ps and then to 100 K, and relaxed it. r²SCAN at 500 eV (PAW, Γ point, dipole correction) then relaxed it for up to 12 steps, towards 0.12 eV/Å. Atoms tagged 0 stayed where the potentials put them, and those tagged 2 moved as one body. The undoped stacks' and crystalline oxides' values were calculated beforehand in the DFT code, with the same PAW files. A threshold shift is the vacuum step of a blank, which is the same stack with a layer of HfO₂, less this stack's.", "check_against_measurements": "This method missed its check: for six elements, differences between mean shifts were 0.32 V off, where 0.25 was allowed and predicting no change gives 0.44. That supports a large change's direction, and not its size. The other quantities are unchecked. No measured shift was compared for B. No measured shift was compared for Nb.", "limits": "There is no silicon channel, gate metal or fixed charge, and the layer was put at the interface by hand. The potentials have no explicit long-range electrostatics. PET-MAD's energies favour large dipoles more than r²SCAN's do, so it probably exaggerates differences between layers. The slab's free faces can set its gap. The melt's height is fixed by an assumed volume for each oxide, which the added thickness mostly repeats.", "note": "This is one small glass. Its step scatters from glass to glass by 0.6 to 1.2 V, depending on the layer, so only the mean of many is a prediction. A state's shares are as the DFT code divides it among the atoms, and another division would give other shares.", "zero_of_the_shifts": "The blank only adds HfO₂ to HfO₂, which should shift nothing, yet its vacuum step lies 0.26 ± 0.05 V from that of the stack with no layer, for an unknown cause. So the zero of these shifts is unsure by about that much, and those from the blank were mostly more negative than the measured ones. This layer's mean shift is negative from the blank and positive from the stack with no layer, so the calculation doesn't show which way it moves a threshold.", "threshold_shift_of_all_cells_V": {"mean": -0.247, "standard_error": 0.063, "cells": 122, "mean_from_the_stack_with_no_layer": 0.011}, "r2SCAN": {"vacuum_step_hafnia_less_silica_eV": -2.198, "slab_gap_eV": 3.009, "highest_filled_state_shares": {"O": 0.95, "Si": 0.04, "Hf": 0.0, "B": 0.0, "Nb": 0.0}, "lowest_empty_state_shares": {"O": 0.33, "Si": 0.0, "Hf": 0.04, "B": 0.0, "Nb": 0.63}, "threshold_shift_V": 1.431, "largest_force_left_eV_per_angstrom": 0.351, "dopants": {"B": {"effective_coordination_number": 2.96, "oxygen_bond_angstrom": 1.37, "share_of_its_oxygens_on_Si": 0.17, "share_of_its_oxygens_on_Hf": 0.33}, "Nb": {"effective_coordination_number": 4.77, "oxygen_bond_angstrom": 1.932, "share_of_its_oxygens_on_Si": 0.18, "share_of_its_oxygens_on_Hf": 0.36}}, "Si_O_Si_bridges": 46, "oxygens_on_one_Si": 5, "O_O_bonds": 0}, "structure_from_the_learned_potentials": {"cell_angstrom": [10.5, 10.5, 30.0], "elements": "O Si Si O O Si Si O O Si O O O O O O Si Si O O O O O Si O O O O O Si O O Si Si Si O O O O O Si O Si O O Si O Si O O O O O O Si Si Si O Si O Si O O O O O Si Si Si O O O O O Hf O O O O O Hf O Hf O Hf O O O O Hf O O O O O Hf O Hf Hf O Hf O O Hf Hf O O O O Hf O O Hf O O Hf Hf O Hf Hf O Hf Hf O O O Hf O O O O Hf O Hf O O Hf Hf O O O O O O B O Nb O O Nb O O O O Nb O Nb O O O O O Nb O O B O O O Nb", "tags": "10001001011011011111001100001111101001110010110010011001110010110010011122221221212122121122222112222121121211221221121211111121211221122211111111111111111111111111111111", "positions_angstrom": [[5.588, 4.839, 11.729], [0.858, 0.258, 6.82], [0.683, 7.931, 6.472], [0.767, 7.976, 8.102], [3.397, 2.919, 18.662], [5.648, 7.048, 6.727], [1.409, 3.101, 6.885], [2.97, 6.245, 13.652], [6.904, 7.275, 5.674], [2.718, 2.059, 12.612], [0.221, 9.268, 12.428], [8.52, 2.298, 8.348], [4.281, 1.878, 13.01], [6.3, 0.381, 12.0], [2.857, 6.079, 8.192], [2.023, 0.593, 12.622], [3.417, 7.178, 12.386], [5.75, 1.885, 12.286], [9.854, 7.015, 11.411], [1.951, 9.289, 10.442], [10.346, 3.455, 6.627], [1.143, 9.414, 5.938], [2.415, 2.578, 11.102], [9.645, 8.62, 11.414], [4.306, 6.373, 6.071], [8.108, 4.556, 7.126], [7.948, 8.412, 7.759], [8.141, 2.042, 5.874], [8.17, 9.123, 11.81], [8.849, 1.997, 9.925], [8.97, 4.626, 12.016], [3.064, 6.608, 10.903], [6.112, 6.171, 12.481], [8.178, 8.204, 6.138], [7.257, 10.136, 10.936], [1.36, 10.481, 8.343], [1.685, 6.778, 5.944], [5.373, 2.437, 10.799], [6.373, 9.379, 9.778], [2.787, 8.611, 12.743], [8.206, 0.493, 6.428], [6.148, 6.028, 7.875], [8.377, 3.197, 12.728], [6.993, 0.261, 7.523], [10.416, 2.369, 10.243], [1.756, 9.615, 12.038], [1.627, 2.932, 8.472], [8.802, 3.104, 6.951], [9.973, 9.133, 9.915], [5.395, 8.51, 7.456], [6.852, 3.969, 9.377], [8.092, 2.604, 11.185], [4.164, 4.494, 9.635], [9.749, 0.4, 6.942], [2.838, 5.842, 6.598], [5.512, 3.96, 10.348], [8.705, 5.916, 11.094], [7.356, 6.64, 11.616], [6.639, 9.308, 8.191], [1.596, 1.596, 6.252], [1.327, 3.129, 10.034], [2.412, 4.269, 6.312], [5.021, 7.362, 12.432], [8.306, 0.485, 10.044], [9.667, 7.594, 5.949], [8.064, 9.692, 5.433], [2.884, 5.503, 9.723], [0.899, 9.18, 9.193], [7.376, 5.182, 8.443], [8.507, 5.817, 9.456], [8.629, 4.064, 14.318], [1.489, 4.755, 10.142], [4.534, 6.507, 22.755], [4.204, 8.257, 24.566], [3.056, 10.007, 24.14], [7.013, 4.757, 24.52], [9.056, 10.106, 20.212], [9.457, 8.26, 24.564], [7.056, 10.011, 22.561], [2.997, 9.511, 18.458], [0.392, 1.258, 23.034], [5.519, 6.425, 18.945], [5.648, 4.757, 23.042], [8.696, 2.656, 19.556], [3.058, 3.007, 24.138], [1.761, 4.763, 24.516], [0.592, 4.695, 20.895], [7.062, 6.501, 22.559], [9.433, 1.961, 13.308], [7.011, 9.992, 20.303], [4.532, 3.007, 22.747], [4.53, 10.01, 22.756], [9.783, 6.511, 22.751], [1.759, 1.258, 24.506], [9.456, 4.763, 24.567], [1.974, 9.892, 20.441], [3.13, 8.222, 20.738], [8.312, 6.508, 24.144], [5.647, 1.26, 23.045], [9.454, 1.253, 24.562], [8.31, 3.008, 24.149], [2.083, 3.123, 13.682], [1.806, 3.011, 22.554], [2.086, 2.886, 20.344], [4.136, 4.882, 18.617], [7.062, 3.008, 22.562], [0.665, 2.898, 18.931], [9.782, 3.012, 22.758], [0.644, 1.175, 20.832], [9.88, 1.106, 19.072], [9.776, 10.008, 22.745], [7.015, 8.257, 24.512], [9.884, 4.476, 19.191], [1.806, 10.005, 22.553], [1.811, 6.507, 22.554], [6.962, 3.166, 20.41], [6.84, 6.44, 20.459], [4.201, 1.262, 24.566], [4.429, 8.202, 19.184], [3.058, 6.506, 24.142], [3.033, 4.75, 20.363], [3.961, 0.926, 18.324], [1.83, 6.46, 20.391], [5.809, 8.275, 20.906], [5.757, 4.71, 20.959], [0.16, 6.436, 19.039], [0.397, 4.762, 23.039], [6.44, 6.019, 14.077], [1.763, 8.26, 24.511], [5.303, 10.078, 19.176], [0.568, 8.231, 20.887], [8.31, 10.007, 24.142], [7.012, 1.262, 24.521], [9.783, 8.289, 19.216], [8.293, 0.696, 15.574], [4.203, 4.753, 24.561], [0.396, 8.261, 23.036], [5.644, 8.259, 23.042], [3.721, 5.259, 16.684], [0.672, 9.806, 18.784], [5.992, 3.532, 18.577], [8.215, 5.014, 20.183], [10.412, 0.812, 17.1], [6.274, 1.33, 20.862], [6.083, 2.767, 17.396], [2.696, 0.636, 16.67], [8.039, 4.609, 15.94], [6.769, 3.318, 16.352], [1.51, 4.884, 15.267], [1.376, 9.903, 16.791], [7.758, 0.304, 18.319], [7.93, 7.925, 19.674], [4.348, 7.564, 15.486], [5.487, 1.588, 17.243], [6.203, 7.454, 15.458], [0.503, 2.761, 15.407], [2.711, 6.407, 15.552], [6.253, 8.625, 17.199], [9.248, 8.712, 17.241], [7.334, 6.275, 16.48], [3.131, 1.05, 20.273], [1.772, 7.977, 16.243], [9.993, 1.221, 14.96], [9.334, 4.455, 17.23], [0.634, 10.215, 15.006], [1.383, 3.61, 14.766], [6.801, 2.767, 13.178], [7.204, 8.857, 14.902], [3.0, 6.672, 18.741], [7.76, 9.73, 16.768]]}, "structure_after_r2SCAN": {"cell_angstrom": [10.5, 10.5, 30.0], "elements": "O Si Si O O Si Si O O Si O O O O O O Si Si O O O O O Si O O O O O Si O O Si Si Si O O O O O Si O Si O O Si O Si O O O O O O Si Si Si O Si O Si O O O O O Si Si Si O O O O O Hf O O O O O Hf O Hf O Hf O O O O Hf O O O O O Hf O Hf Hf O Hf O O Hf Hf O O O O Hf O O Hf O O Hf Hf O Hf Hf O Hf Hf O O O Hf O O O O Hf O Hf O O Hf Hf O O O O O O B O Nb O O Nb O O O O Nb O Nb O O O O O Nb O O B O O O Nb", "tags": "10001001011011011111001100001111101001110010110010011001110010110010011122221221212122121122222112222121121211221221121211111121211221122211111111111111111111111111111111", "positions_angstrom": [[5.432, 4.66, 11.634], [0.858, 0.258, 6.82], [0.683, 7.931, 6.472], [0.767, 7.976, 8.102], [2.897, 2.227, 18.257], [5.648, 7.048, 6.727], [1.409, 3.101, 6.885], [2.654, 6.032, 13.657], [6.904, 7.275, 5.674], [2.687, 1.895, 12.555], [0.322, 9.041, 12.354], [8.52, 2.298, 8.348], [4.26, 1.787, 12.919], [6.336, 0.305, 11.973], [2.857, 6.079, 8.192], [2.072, 0.404, 12.551], [3.362, 6.93, 12.495], [5.71, 1.786, 12.176], [9.789, 6.904, 11.423], [2.018, 9.17, 10.38], [10.346, 3.455, 6.627], [1.143, 9.414, 5.938], [2.39, 2.476, 11.071], [9.666, 8.504, 11.387], [4.306, 6.373, 6.071], [8.108, 4.556, 7.126], [7.948, 8.412, 7.759], [8.141, 2.042, 5.874], [8.205, 9.038, 11.799], [8.864, 1.945, 9.886], [8.955, 4.519, 11.959], [3.242, 6.45, 10.946], [6.072, 5.819, 12.52], [8.178, 8.204, 6.138], [7.315, 10.073, 10.922], [1.36, 10.481, 8.343], [1.685, 6.778, 5.944], [5.346, 2.286, 10.661], [6.402, 9.339, 9.781], [2.887, 8.446, 12.708], [8.206, 0.493, 6.428], [6.148, 6.028, 7.875], [8.354, 3.06, 12.593], [6.993, 0.261, 7.523], [10.401, 2.372, 10.243], [1.84, 9.425, 11.979], [1.627, 2.932, 8.472], [8.802, 3.104, 6.951], [9.985, 9.073, 9.916], [5.395, 8.51, 7.456], [6.852, 3.969, 9.377], [7.996, 2.577, 11.049], [4.129, 4.357, 9.495], [9.749, 0.4, 6.942], [2.838, 5.842, 6.598], [5.462, 3.82, 10.227], [8.641, 5.829, 11.096], [7.249, 6.465, 11.67], [6.639, 9.308, 8.191], [1.596, 1.596, 6.252], [1.324, 3.104, 10.03], [2.412, 4.269, 6.312], [4.954, 6.949, 12.932], [8.381, 0.419, 10.047], [9.667, 7.594, 5.949], [8.064, 9.692, 5.433], [2.92, 5.434, 9.694], [0.899, 9.18, 9.193], [7.376, 5.182, 8.443], [8.475, 5.831, 9.461], [8.64, 3.702, 14.201], [1.519, 4.727, 10.171], [3.945, 5.787, 22.237], [3.615, 7.537, 24.048], [2.466, 9.287, 23.622], [6.424, 4.037, 24.002], [8.468, 9.37, 19.738], [8.868, 7.54, 24.045], [6.467, 9.29, 22.042], [2.416, 8.866, 17.99], [-0.197, 0.537, 22.516], [4.953, 5.767, 18.452], [5.06, 4.036, 22.524], [8.18, 1.986, 19.247], [2.47, 2.287, 23.62], [1.172, 4.043, 23.998], [0.026, 4.007, 20.411], [6.472, 5.781, 22.04], [9.366, 1.723, 12.991], [6.44, 9.272, 19.766], [3.943, 2.287, 22.229], [3.941, 9.29, 22.238], [9.194, 5.791, 22.232], [1.17, 0.537, 23.988], [8.867, 4.043, 24.049], [1.436, 9.202, 19.953], [2.561, 7.456, 20.159], [7.723, 5.788, 23.625], [5.058, 0.539, 22.527], [8.865, 0.533, 24.044], [7.721, 2.288, 23.63], [1.976, 2.863, 13.646], [1.217, 2.291, 22.036], [1.512, 2.203, 19.854], [3.682, 4.139, 18.207], [6.473, 2.288, 22.044], [0.1, 2.225, 18.455], [9.193, 2.291, 22.24], [0.084, 0.476, 20.367], [9.282, 0.436, 18.656], [9.187, 9.287, 22.227], [6.426, 7.537, 23.994], [9.282, 3.78, 18.737], [1.217, 9.284, 22.035], [1.222, 5.787, 22.036], [6.385, 2.453, 19.907], [6.275, 5.756, 19.948], [3.612, 0.542, 24.048], [3.84, 7.499, 18.588], [2.469, 5.786, 23.623], [2.449, 4.095, 19.873], [3.45, 0.271, 17.851], [1.248, 5.754, 19.84], [5.23, 7.579, 20.384], [5.14, 4.002, 20.41], [-0.416, 5.734, 18.538], [-0.192, 4.041, 22.521], [6.46, 5.388, 14.046], [1.174, 7.539, 23.992], [4.752, 9.34, 18.607], [0.004, 7.526, 20.372], [7.721, 9.287, 23.624], [6.423, 0.542, 24.003], [9.23, 7.6, 18.703], [7.89, 0.339, 14.978], [3.614, 4.033, 24.043], [-0.193, 7.541, 22.517], [5.055, 7.538, 22.524], [3.457, 4.452, 16.265], [0.115, 9.195, 18.368], [5.5, 2.845, 18.054], [7.631, 4.316, 19.762], [9.759, 0.218, 16.689], [5.671, 0.609, 20.33], [5.529, 2.132, 16.826], [2.133, 0.088, 16.303], [7.393, 4.1, 15.48], [6.121, 2.753, 15.768], [1.09, 4.489, 15.165], [0.838, 9.298, 16.421], [7.311, -0.204, 17.841], [7.394, 7.203, 19.17], [4.021, 7.026, 15.843], [4.948, 0.94, 16.719], [5.88, 7.002, 15.356], [0.345, 2.246, 15.271], [2.362, 5.865, 15.554], [6.135, 8.225, 16.836], [8.963, 8.164, 16.735], [6.886, 5.769, 16.389], [2.572, 0.356, 19.809], [1.256, 7.472, 15.943], [9.697, 0.867, 14.631], [8.54, 3.766, 16.886], [0.204, 9.795, 14.638], [1.137, 3.196, 14.679], [6.745, 2.709, 13.044], [6.965, 8.286, 14.565], [2.383, 5.933, 18.061], [7.597, 9.348, 16.197]]}, "run_times": ["melt and quench of 2 cells with the learned potential PET-MAD, 64 runs (170 atoms): 2,084 to 5,626 s each on 4 vCPUs (AMD EPYC, Intel Xeon).", "r²SCAN relaxation, 126 runs (170 atoms): 123 to 1,141 s each on 16 vCPUs (AMD EPYC, Intel Xeon).", "HSE06 single point, 4 runs (170 atoms): 560 to 1,243 s each on 16 vCPUs (Intel Xeon)."]}